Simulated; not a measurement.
{"reaction": "Ba(EtCp)2 → Ba(EtCp) + EtCp", "what": "Loss of EtCp from bis(ethylcyclopentadienyl)barium as a radical, in the gas", "ligands": {"EtCp": "ethylcyclopentadienyl"}, "about": "Each species is calculated as one uncharged molecule in vacuum, in its lowest form found, whatever its form in a real solid, liquid or vapour. Molecules are chosen to fill series, and some have never been made.", "series": ["Loss of EtCp from M(EtCp)2 as a radical, in the gas", "Loss of X from BaX2 as a radical, in the gas"], "method": {"program": "The DFT code, in Gaussian basis sets, with all electrons and scalar relativity (X2C).", "structures": "Shapes, conformers and spins were searched with the learned potential OrbMol-v2. The lowest few of each spin were then relaxed in PBE0-D3(BJ), which also gave the harmonic vibrations. That used x2c-TZVPPall on C and H, and the energies' basis on other atoms.", "energies": "Single points on those structures, each with a search for lower electronic states, in x2c-TZVPPall (quadruple zeta from K on) with added diffuse functions, and with no counterpoise correction. Open shells are unrestricted, and so is a singlet where that lowers it. Each species has the spin that is lowest in ωB97M-V, which is the main method. ωB97M(2) is a double hybrid.", "CCSD(T)": "On restricted Hartree–Fock orbitals, in x2c-TZVPPall, plus MP2's change on going to x2c-QZVPPall with added diffuse functions. Hf to Hg instead have cc-pwCVTZ-PP and cc-pwCVQZ-PP, with core potentials. The valence is correlated, with any shells just under it, and the rest is frozen. It isn't extrapolated to a complete basis.", "thermal_terms": "An ideal gas at 1 bar, of rigid rotors with PBE0-D3(BJ)'s unscaled harmonic vibrations. The entropy of modes under about 100 cm⁻¹ is damped by Grimme's formula. Only one conformer counts, so entropies and free energies of floppy molecules are rough. All the methods share these terms, and the spin–orbit shift.", "charges_and_bond_orders": "Intrinsic charges and spin populations come from the DFT code's own form of intrinsic atomic orbitals, and bond orders are Wiberg–Mayer indices in similar orbitals.", "spin_orbit_coupling": "Its shift is that of self-consistent two-component PBE0, in a triple-zeta basis with spin–orbit core potentials on heavy atoms. A light degenerate radical has its first-order lowering instead, and a free F, Cl or Br atom has its hydride's shift plus that lowering (an atom's from the DFT code's built-in PBE atom)."}, "check_against_measurements": "This reaction counts as unchecked, as the check had too few cases like it. On 36 measured main-group bond enthalpies (nearly all to H, halogens or alkyls, and none of them to Ga or In), ωB97M-V is off by a mean of 10 kJ/mol (3.1%), and passes the marks that were set beforehand.", "check_of_the_search": "Of 139 random reactions that were searched again, with 2.5 times the effort and other random starts, 0 of 263 species and 2 of 32 saddles came out over 4 kJ/mol lower. The largest fall in a barrier was 41 kJ/mol (13%). The reaction enthalpies moved by a mean of 0.1 kJ/mol (0.04%). That leaves out 1 whose repeat hadn't ended.", "products_less_reactants": {"enthalpy_at_298_K_kJ_per_mol": {"ωB97M-V": 381.8, "PBE0-D3(BJ)": 358.4, "r²SCAN-D4": 354.6, "ωB97M(2)": 372.0, "CCSD(T)": 368.2}, "agreement": "The 5 values agree on its sign. They span 27 kJ/mol, or 7% of ωB97M-V's.", "its_parts_kJ_per_mol": {"ωB97M-V electronic energy": 389.3, "spin–orbit shift": 0.2, "PBE0-D3(BJ) zero-point energy": -7.4, "heating to 298 K": -0.3}, "PBE0-D3(BJ)_entropy_at_298_K_J_per_mol_K": 202, "ωB97M-V_Gibbs_energy_at_1_bar_kJ_per_mol": {"298 K": 321, "500 K": 277, "700 K": 233}, "D3(BJ)_dispersion's_part_of_PBE0's_value_kJ_per_mol": 19.9}, "the_broken_bond_in_PBE0-D3(BJ)": {"ligand": "EtCp", "binds": "by 5 of its 5 possible donor atoms", "distances_Å": {"Ba–C": [2.894, 2.915, 2.924, 2.947, 2.95]}, "sum_of_those_bonds'_orders": 0.37, "ligand's_intrinsic_charge_e": -0.96, "ligand's_Bader_charge_e": -0.72, "electronic_energy_to_part_the_unrelaxed_fragments_kJ_per_mol": 390, "their_relaxation_afterwards_kJ_per_mol": {"the rest": -4, "the ligand": -21}}, "ceilings_on_the_rate": {"method": "A rough ceiling, as no path was searched: the equilibrium constant, times the rate at which the two products would rejoin if every collision of hard spheres 5 Å across did so, and at most kT/h. A barrier to rejoining, a change of spin or the need to line up makes the real rate lower, perhaps by powers of ten. It's the forward rate alone, in the high-pressure limit, so a small molecule at a reactor's pressure can be far slower, and a surface far faster. The rates aren't checked against measurements, and an error of 10 kJ/mol changes one 8-fold at 300 °C. The methods share their entropies, whose error can be tenfold too, and isn't in the spread.", "200 °C": {"log10_of_the_rate_per_s": {"ωB97M-V": -21.6, "PBE0-D3(BJ)": -19.0, "r²SCAN-D4": -18.6, "ωB97M(2)": -20.5, "CCSD(T)": -20.1}, "spread_across_methods_in_powers_of_ten": 3.0, "in_ωB97M-V": {"set_by": "the products' parting", "ΔH_kJ_per_mol": 380, "log10_of_the_prefactor_of_exp(−ΔH/RT)_per_s": 20.3}}, "300 °C": {"log10_of_the_rate_per_s": {"ωB97M-V": -14.2, "PBE0-D3(BJ)": -12.1, "r²SCAN-D4": -11.7, "ωB97M(2)": -13.3, "CCSD(T)": -12.9}, "spread_across_methods_in_powers_of_ten": 2.5, "in_ωB97M-V": {"set_by": "the products' parting", "ΔH_kJ_per_mol": 379, "log10_of_the_prefactor_of_exp(−ΔH/RT)_per_s": 20.3}}, "400 °C": {"log10_of_the_rate_per_s": {"ωB97M-V": -9.0, "PBE0-D3(BJ)": -7.2, "r²SCAN-D4": -6.9, "ωB97M(2)": -8.2, "CCSD(T)": -7.9}, "spread_across_methods_in_powers_of_ten": 2.1, "in_ωB97M-V": {"set_by": "the products' parting", "ΔH_kJ_per_mol": 377, "log10_of_the_prefactor_of_exp(−ΔH/RT)_per_s": 20.3}}}, "species": [{"species": "Ba(EtCp)2", "name": "bis(ethylcyclopentadienyl)barium", "formula": "C14H18Ba", "spin": "singlet", "starts_relaxed": {"by the learned potential": 48, "by DFT, until clearly higher": 3}, "in_PBE0-D3(BJ)": {"bonds_to_the_centre": [{"ligand": "EtCp", "count": 2, "binds": "by 5 of its 5 possible donor atoms", "distances_Å": {"Ba–C": [2.894, 2.915, 2.924, 2.947, 2.95]}, "sum_of_those_bonds'_orders": 0.37, "ligand's_intrinsic_charge_e": -0.96}], "angles_degrees": {"EtCp–Ba–EtCp": [133]}, "centre's_charge_e": {"intrinsic": 1.91, "Bader": 1.44}, "dipole_moment_D": 4.07, "highest_filled_level_eV": -5.57, "orbital_gap_eV": 4.69, "zero_point_energy_kJ_per_mol": 729.4, "entropy_at_298_K_J_per_mol_K": 536, "strongest_harmonic_infrared_bands_[cm⁻¹,km/mol]": [[761, 261], [831, 60], [3047, 81], [3096, 58], [3105, 115]], "atoms_Å": "Ba 0.000 0.000 0.000; C -1.778 0.937 2.082; C -0.807 0.213 2.802; C -0.997 -1.125 3.449; C -0.594 -2.298 2.558; C 0.390 0.959 2.759; C 0.155 2.139 2.025; C -1.187 2.125 1.604; H -2.811 0.642 1.949; H -0.420 -1.170 4.377; H -2.046 -1.244 3.734; H 0.466 -2.238 2.286; H -0.736 -3.260 3.055; H -1.193 -2.326 1.640; H 1.315 0.693 3.256; H 0.865 2.939 1.861; H -1.693 2.910 1.057; C -0.450 -0.935 -2.758; C -1.258 0.215 -2.630; C -1.017 1.546 -3.276; C -0.048 2.435 -2.499; C -2.307 -0.104 -1.745; C -2.152 -1.445 -1.334; C -1.004 -1.960 -1.963; H 0.415 -1.028 -3.403; H -1.968 2.073 -3.386; H -0.629 1.399 -4.288; H 0.934 1.958 -2.404; H -0.430 2.661 -1.497; H 0.116 3.394 -2.995; H -3.111 0.560 -1.457; H -2.828 -1.993 -0.692; H -0.641 -2.976 -1.892"}}, {"species": "Ba(EtCp)", "name": "(ethylcyclopentadienyl)barium", "formula": "C7H9Ba", "spin": "doublet", "⟨S²⟩_in_ωB97M-V": 0.75, "starts_relaxed": {"by the learned potential": 32, "by DFT, until clearly higher": 3}, "in_PBE0-D3(BJ)": {"bonds_to_the_centre": [{"ligand": "EtCp", "count": 1, "binds": "by 5 of its 5 possible donor atoms", "distances_Å": {"Ba–C": [2.879, 2.88, 2.882, 2.883, 2.89]}, "sum_of_those_bonds'_orders": 0.43, "ligand's_intrinsic_charge_e": -0.98}], "centre's_charge_e": {"intrinsic": 0.98, "Bader": 0.72}, "centre's_intrinsic_spin_population": 0.98, "dipole_moment_D": 1.05, "highest_filled_level_eV": -3.14, "orbital_gap_eV": 1.74, "zero_point_energy_kJ_per_mol": 365.1, "entropy_at_298_K_J_per_mol_K": 394, "strongest_harmonic_infrared_bands_[cm⁻¹,km/mol]": [[776, 166], [841, 37], [3028, 18], [3046, 50], [3125, 42]], "atoms_Å": "Ba 0.000 0.000 0.000; C 2.676 1.062 0.054; C 1.999 1.905 -0.853; C 2.279 2.040 -2.317; C 3.370 3.067 -2.610; C 1.078 2.667 -0.104; C 1.194 2.304 1.254; C 2.184 1.310 1.352; H 3.467 0.370 -0.204; H 2.580 1.072 -2.731; H 1.365 2.329 -2.845; H 3.082 4.051 -2.235; H 3.558 3.151 -3.683; H 4.304 2.788 -2.120; H 0.422 3.428 -0.505; H 0.636 2.731 2.077; H 2.522 0.836 2.263"}}, {"species": "EtCp", "name": "ethylcyclopentadienyl radical", "formula": "C7H9", "smiles": "CCC1=CC=C[CH]1", "spin": "doublet", "⟨S²⟩_in_ωB97M-V": 0.765}], "run_times": ["search over shapes, conformers and spins, with the learned potential OrbMol-v2, 3 runs (16 to 33 atoms): 31 to 206 s each on 4 vCPUs (AMD EPYC, Intel Xeon).", "PBE0-D3(BJ) relaxations and vibrations, in the DFT code (33 atoms): 696 s on 16 vCPUs (AMD EPYC).", "single points in four functionals, with PBE0's charges and bond orders, in the DFT code (33 atoms): 329 s on 16 vCPUs (AMD EPYC).", "PBE0-D3(BJ) relaxations and vibrations, in the DFT code, 2 runs (16 to 17 atoms): 40 to 1,807 s each on 8 vCPUs (AMD EPYC, Intel Xeon).", "single points in four functionals, with PBE0's charges and bond orders, in the DFT code, 2 runs (16 to 17 atoms): 56 to 579 s each on 8 vCPUs (AMD EPYC).", "PBE0 single points without and with spin–orbit coupling, in the DFT code (33 atoms): 29 s on 16 vCPUs (AMD EPYC).", "CCSD(T) in a triple-zeta basis, and MP2 in a quadruple-zeta one, in the DFT code (33 atoms): 81 s on one H200.", "PBE0 single points without and with spin–orbit coupling, in the DFT code (17 atoms): 108 s on 8 vCPUs (AMD EPYC).", "CCSD(T) in a triple-zeta basis, and MP2 in a quadruple-zeta one, in the DFT code (17 atoms): 2,140 s on 32 vCPUs (AMD EPYC).", "PBE0 single points without and with spin–orbit coupling, in the DFT code (16 atoms): 65 s on 4 vCPUs (AMD EPYC).", "CCSD(T) in a triple-zeta basis, and MP2 in a quadruple-zeta one, in the DFT code (16 atoms): 399 s on 16 vCPUs (AMD EPYC).", "PBE0-D3(BJ) single points of the two unrelaxed fragments, in the DFT code (17 atoms): 25 s on 16 vCPUs (AMD EPYC)."]}